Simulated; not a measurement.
{"formula": "GdInI", "space_group": "P-3m1", "property": "band gap", "method": {"name": "HSE06, without phonons or spin–orbit coupling, but for the values that name the coupling", "program": "dft", "known_error": "In our tests on 27 semiconductors to which it gave under 1 eV, HSE06 missed the measured gap by 0.2 eV on average."}, "notes": ["Whether the gap is direct is judged in the zone of the magnetic cell, which is twice as large as the crystal's primitive cell and folds its bands.", "That is with the moments along c, and is only an estimate, since a magnet's band edges may be other states in the two methods.", "The remaining notes are on the crystal's structure and ground state.", "r²SCAN+rVV10 can choose the wrong magnetic order, or give one to a crystal that really has none."], "caution": "The crystal's structure or ground state is in some doubt; see the notes after the results.", "values": {"band_gap_eV": 0.19, "gap_type": "indirect", "least_direct_gap_eV": 0.46, "band_gap_with_spin_orbit_eV": 0.16}, "structure": {"cell": {"a": 4.495, "c": 11.423}, "sites": [["Gd", "2c", 0, 0, 0.1898], ["In", "2d", "1/3", "2/3", 0.0421], ["I", "2d", "1/3", "2/3", 0.6453]], "relaxed_in": "r²SCAN+rVV10", "starting_structure": "a calculated one, made by putting other elements into a structure from the Materials Project or the Crystallography Open Database and relaxing it with the learned potential PET-OMat"}, "ground_state": {"method": "r²SCAN+rVV10", "program": "dft", "energy_above_hull_meV_per_atom": 33, "band_gap_eV": 0.13, "band_gap_with_spin_orbit_eV": 0.1, "magnetic_order": "antiferromagnetic"}, "notes_on_the_results": {"notes": ["The gap with spin–orbit coupling is HSE06's, less the 0.03 eV that the coupling takes from the gap in r²SCAN+rVV10 on this structure.", "The coupling changes the ground state's gap by at most a third, and on average narrows its direct gaps by under a third of the least one, so the bands are taken not to be inverted by it.", "The remaining notes are on the crystal's structure and ground state.", "A non-collinear magnetic order, of which none was calculated, is likely to be lower."]}, "run_times": {"this_property": ["HSE06 single point with band energies, 3 runs (12 atoms, 25 k-points, spin-polarised): from 39 s (bands at 5 k-points) to 1.7 min (bands at 8 k-points) on 16 vCPUs (AMD EPYC), summing to 3.5 min.", "PBEsol+U single point, 2 runs (12 atoms, 10 k-points, spin-polarised): 7 to 13 s each on 4 vCPUs.", "PBEsol+U search for the lowest filling of the orbitals (12 atoms, 10 k-points, spin-polarised, light settings): 53 s on 4 vCPUs (Intel Xeon 6975P-C).", "HSE06 single point with band energies (12 atoms, 25 k-points, bands at 5 k-points, spin-polarised): 4.2 min on 16 vCPUs (AMD EPYC).", "Together these used 2.1 vCPU-hours."]}}